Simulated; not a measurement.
{"formula": "Ag3Cl3F2", "space_group": "Cm", "property": "magnetic ground state among collinear orders", "method": {"name": "r²SCAN", "program": "dft", "known_error": "On insulators without a U in our tests, it told rightly whether a magnet has a net moment or is an antiferromagnet in 124 of 135, missed measured ordered moments by 0.4 μB on average, and gave an order to 9 of 22 that really have none. Its competing phases and elements may have used any of our builds. Put on one zero, their energies agreed within 0.13 meV per atom in nine of ten, but about one magnetic run in fifty ended in another state."}, "caution": "Some of these results are doubtful; see the notes after them.", "structure": {"cell": {"a": 12.318, "b": 4.943, "c": 11.898, "beta": 90.88}, "sites": [["Ag", "2a", 0, 0, 0], ["Ag", "2a", 0.0236, 0, 0.4015], ["Ag", "2a", 0.0529, 0, 0.713], ["Ag", "2a", 0.6628, 0, 0.2206], ["Ag", "2a", 0.703, 0, 0.9006], ["Ag", "2a", 0.7331, 0, 0.5176], ["Cl", "2a", 0.0728, 0, 0.1964], ["Cl", "2a", 0.2036, 0, 0.5057], ["Cl", "2a", 0.6401, 0, 0.703], ["Cl", "2a", 0.8032, 0, 0.0765], ["Cl", "2a", 0.8374, 0, 0.3384], ["Cl", "2a", 0.8818, 0, 0.8228], ["F", "2a", 0.139, 0, 0.879], ["F", "2a", 0.5602, 0, 0.9938], ["F", "2a", 0.5771, 0, 0.3765], ["F", "2a", 0.9511, 0, 0.5641]], "relaxed_in": "r²SCAN", "starting_structure": "a calculated one from the Alexandria database"}, "values": {"magnetic_order": "none", "kind_of_order_is_decided_in_this_method": true, "net_moment_μB_per_formula_unit": 0.0}, "ground_state": {"method": "r²SCAN", "program": "dft", "energy_above_hull_meV_per_atom": 53}, "notes_on_the_results": {"notes": ["No lower state came from starting with parallel or opposed spins. The first, coarse run had moments, which died in the relaxation.", "In r²SCAN, a gap as narrow as this crystal's is often half the real one, or less."]}}